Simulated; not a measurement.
{"formula": "Cd2PoSe", "space_group": "P-4m2", "property": "relaxed structure and formation energy", "method": {"name": "r²SCAN+rVV10", "program": "our DFT code", "known_error": "On compounds with a large volume per atom in our tests, it missed measured formation enthalpies by 0.06 eV per atom and volumes by 1.7% on average."}, "notes": ["A learned potential took the relaxation's first steps, and DFT finished it. No distortion of lower symmetry was looked for, except any that an order of spins or orbitals brings, so the crystal may be unstable against one.", "The hull is built from a list of measured and predicted phases of these elements, in the same method. Most of those were relaxed by a learned potential and then loosely by DFT, which in a few left the potential's cell as it was.", "Without spin–orbit coupling, which lowers free atoms of Tl, Pb, Bi and Po, the cohesive energy is too high.", "The density takes Po's mass number as 209.", "Nearly all the compounds of Po from which the hull is built are copies of like elements' compounds, so a missing competing phase is likelier than usual.", "Polonium has no stable isotope, so this crystal is radioactive.", "Without spin–orbit coupling, the gap in r²SCAN+rVV10 of a compound of Pb, Bi or Po can be far wider than the real one, as it is in PbTe and Bi₂Te₃.", "With spin–orbit coupling a gap in r²SCAN+rVV10 is usually too narrow, so it needn't be nearer the real one than the gap without."], "caution": "Some of these results are doubtful; see the notes after them.", "values": {"formation_energy_eV_per_atom": -0.485, "energy_above_hull_meV_per_atom": 30, "cohesive_energy_eV_per_atom": 2.44, "band_gap_eV": 0.17, "gap_is_direct": true, "least_direct_gap_eV": 0.17, "density_g_per_cm3": 6.49, "volume_Å3_per_atom": 32.8, "magnetic_order": "none", "formation_energy_with_spin_orbit_eV_per_atom": -0.441, "band_gap_with_spin_orbit_eV": 0.0, "states_at_fermi_level_with_spin_orbit_per_eV_per_atom": 0.001, "dimensions_of_bonding": 3, "is_polar": false, "nearest_neighbours_Å": {"Cd–Se": 2.68, "Cd–Po": 2.87}, "neighbours": {"Cd": "2 Se at 2.68 Å and 2 Po at 2.87 Å", "Po": "4 Cd at 2.87 Å [tetrahedron, angles 104 to 112°]", "Se": "4 Cd at 2.68 Å [SeCd₄ tetrahedron, angles 107 to 115°]"}, "lowest_mixture_of_other_formulas": [{"formula": "CdSe", "space_group": "P6_3mc", "share_of_atoms": 0.5, "formation_energy_eV_per_atom": -0.726, "structure_is_from": "the Materials Project"}, {"formula": "CdPo", "space_group": "F-43m", "share_of_atoms": 0.5, "formation_energy_eV_per_atom": -0.304}], "energy_above_that_mixture_meV_per_atom": 30}, "structure": {"cell": {"a": 4.527, "c": 6.402}, "sites": [["Cd", "2g", 0, 0.5, 0.2761], ["Po", "1a", 0, 0, 0], ["Se", "1c", 0.5, 0.5, 0.5]], "relaxed_in": "r²SCAN+rVV10", "before_relaxation": {"source": "a guess, made by putting other elements into another crystal's structure, with its cell estimated from like compounds, by learned potentials and a fit to DFT's volumes", "space_group": "P-4m2", "cell": {"a": 4.56, "c": 6.441}, "sites": [["Cd", "2g", 0, 0.5, 0.2742], ["Po", "1a", 0, 0, 0], ["Se", "1c", 0.5, 0.5, 0.5]]}}, "notes_on_the_results": {"notes": ["The values with spin–orbit coupling rest on a further run, with no atom moved. All the others leave it out. In our tests on six compounds, our DFT code and VASP differed by 0.01 eV per atom on average in the coupling's effect on the formation energy. The states at the Fermi level that it has with the coupling are averaged over about 0.1 eV, and the mesh of k-points doesn't resolve so few.", "With a gap as narrow as this crystal's, r²SCAN+rVV10 can put the wrong valley lowest, as it does in Ge.", "The formation energy is relative to hcp Cd, simple cubic Po and trigonal Se.", "Another structure of this formula, one built by analogy with a form of Cd₂TeSe, in space group R3m, lies 8 meV per atom above the crystal.", "The relaxed crystal is itself among the listed phases, one built by analogy with a form of Cd₂TeSe.", "No moments survive from a start with parallel spins.", "The band gap is direct, at Γ.", "With spin–orbit coupling it has no gap, as the valence and conduction bands touch."]}, "run_times": {"relaxation_and_ground_state": ["The learned potential PET-MAD, first guess at the structure, which DFT may not use (4 atoms): 15 s on 4 vCPUs (Intel Xeon).", "Our DFT code, r²SCAN+rVV10 single point, 5 runs (4 atoms): from 7 s (96 k-points, light settings) to 21 s (64 k-points, spin-polarised) on 4 vCPUs (Intel Xeon), summing to 63 s.", "Our DFT code, r²SCAN+rVV10 relaxation (4 atoms, 150 k-points, 7 steps): 63 s on 4 vCPUs (Intel Xeon).", "Our DFT code, r²SCAN+rVV10 single point with band energies, 3 runs (4 atoms, 245 k-points): from 13 s (bands at 3 k-points) to 27 s (bands at 100 k-points) on 4 vCPUs (Intel Xeon), summing to 53 s.", "Our DFT code, r²SCAN+rVV10+SOC single point with band energies (4 atoms, 96 k-points, bands at 9 k-points): 44 s on 4 vCPUs (Intel Xeon).", "Our DFT code, r²SCAN+rVV10+SOC single point with band energies (4 atoms, 96 k-points, with a search for the band edges over many further k-points): 54 s on 16 vCPUs (Intel Xeon).", "Our DFT code, r²SCAN+rVV10+SOC single point with density of states (4 atoms, 1,521 k-points): 1.7 min on 16 vCPUs (Intel Xeon).", "Together these used 57 vCPU-minutes."]}}